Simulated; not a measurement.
{"formula": "RbCuPdF5", "space_group": "Imma", "property": "band gap", "method": {"name": "HSE06, without phonons or spin–orbit coupling", "program": "dft", "known_error": "In our tests on 44 magnetic insulators of 3d metals, HSE06 missed the measured gap, mostly an edge of absorption, by 0.7 eV on average, and was usually too wide."}, "notes": ["Whether the gap is direct is judged in the zone of the magnetic cell, which is twice as large as the crystal's primitive cell and folds its bands.", "The remaining notes are on the crystal's structure and ground state.", "r²SCAN can choose the wrong magnetic order, or give one to a crystal that really has none."], "structure": {"cell": {"a": 6.301, "b": 7.245, "c": 10.88}, "sites": [["Rb", "4e", 0, 0.25, 0.5807], ["Cu", "4a", 0, 0, 0], ["Pd", "4c", 0.25, 0.25, 0.25], ["F", "4e", 0, 0.25, 0.9446], ["F", "16j", 0.2444, 0.0584, 0.1208]], "relaxed_in": "r²SCAN", "starting_structure": "a calculated one from the Materials Cloud three-dimensional crystals database, as copied in the data set Massive Atomic Diversity"}, "values": {"band_gap_eV": 2.32, "gap_type": "direct", "least_direct_gap_eV": 2.32, "sizes_of_the_largest_moments_within_atomic_spheres_μB": {"Cu": 0.83}}, "ground_state": {"method": "r²SCAN", "program": "dft", "energy_above_hull_meV_per_atom": 16, "band_gap_eV": 0.06, "magnetic_order": "antiferromagnetic"}, "run_times": {"this_property": ["HSE06 single point with band energies, 2 runs (32 atoms, 15 k-points, bands at 5 k-points, spin-polarised): 1.9 to 2.1 min each on 16 vCPUs (AMD EPYC)."]}}